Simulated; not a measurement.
{"formula": "La3NiIn", "space_group": "C2/m", "property": "plasma frequency and Fermi velocity", "method": {"name": "r²SCAN", "program": "The DFT code and BoltzTraP2 26.3.1", "known_error": "In our tests on 28 metals, its plasma frequencies missed the measured ones by 13% in the median and were mostly too high, most of all in the magnets Fe and FeSn, at 1.7 and 2.6 times the measured."}, "notes": ["BoltzTraP2 interpolated the bands from 1527 irreducible k-points. The sums over the Fermi surface are at 300 K, without spin–orbit coupling. The plasma frequency is Drude's, unscreened. All electrons are taken to have one mean free path λ, which isn't calculated. Correlations that make electrons heavier are left out."], "structure": {"cell": {"a": 12.179, "b": 5.243, "c": 10.394, "beta": 117.59}, "sites": [["La", "4i", 0.1234, 0, 0.4424], ["La", "4i", 0.3558, 0, 0.8301], ["La", "4i", 0.3729, 0, 0.2257], ["Ni", "4i", 0.3965, 0, 0.5173], ["In", "4i", 0.0746, 0, 0.9235]], "relaxed_in": "r²SCAN", "starting_structure": "a calculated one from the Alexandria database"}, "values": {"plasma_frequency_eV": 2.22, "rms_fermi_velocity_1e5_m_per_s": 2.8, "resistivity_times_mean_free_path_1e-16_ohm_m2": 29.4, "lowest_plasma_frequency_eV": 2.06, "highest_plasma_frequency_eV": 2.41, "resistivity_times_mean_free_path_along_best_axis_1e-16_ohm_m2": 24.9, "resistivity_times_mean_free_path_along_worst_axis_1e-16_ohm_m2": 34.2}, "ground_state": {"method": "r²SCAN", "program": "dft", "energy_above_hull_meV_per_atom": 41, "magnetic_order": "none"}, "notes_on_the_results": {"notes": ["The plasma frequency is 2.41 eV normal to the bc plane, 2.18 along b and 2.06 along c, with a root mean square of 2.22. On their own k-mesh, these sums have 0.71 states per eV and atom at the Fermi level.", "The resistivity times λ is 24.9 × 10⁻¹⁶ Ω m² at 5° from the normal to the bc plane, 30.5 along b and 34.2 at 5° from c, with a harmonic mean of 29.4."]}, "run_times": {"this_property": ["r²SCAN single point with band energies, 7 runs (10 atoms, 192 k-points): from 11 s (bands at 85 k-points) to 70 s (bands at 1,527 k-points) on 16 vCPUs, summing to 4.2 min.", "BoltzTraP2, band interpolation and Boltzmann transport, 4 runs (10 atoms, 6 bands): from 2 s (85 irreducible k-points) to 10 s (1,527 irreducible k-points) on 4 vCPUs (Intel Xeon), summing to 19 s.", "Together these used 68 vCPU-minutes."]}}